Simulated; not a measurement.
{"formula": "Y5PtSe4", "space_group": "I4/mmm", "property": "orbital make-up of the electronic states", "method": {"name": "r²SCAN, with Löwdin's projections of the states", "program": "our DFT code", "known_error": "In our tests on 61 crystals, our DFT code and VASP agreed within 0.05 eV on a centre and 1 point on a share nine times in ten, but another choice of orbitals often changes a share by 10 to 60% of itself, and typically moves a centre by 0.1 eV, or by 0.3 for an early metal's d and 0.7 for a metal's p."}, "notes": ["Our DFT code projects the states on free atoms' orbitals, made orthogonal by Löwdin's method, and our own script averages over energy, so counts and shares are approximate.", "A shell's centre is the mean energy of the middle 80% of its filled states, over all its element's atoms, and its marks are the means around their 10% and 90% points. Its count includes its share of the bonds, so a formally empty shell has one too.", "Energies are from the Fermi level, and states are counted down to −12 eV, or −17 for Y 4d and Se 4p. A shell may have gaps between its marks, so its centre is a mean and needn't be a level. Weight in a distant band can pull a mark far out, and the centre too.", "Densities of states are of both spins, and are converged to about 5%, except beside narrow peaks and in dips. Those at the Fermi level are averaged over about 0.1 eV, so beside a steep edge they take in its tail.", "The rest of the states lies in shells that aren't named, such as most elements' outer s, or in no orbital, as between the atoms. Most metals' empty p shells aren't projected on, so their neighbours' counts and shares take in part of that weight.", "The d shell of Y is wide enough to take in part of the neighbours' states, so its weight in the filled states and at the Fermi level can be too high.", "These states are calculated without spin–orbit coupling, which would split Pt 5d and Se 4p."], "structure": {"cell": {"a": 4.058, "c": 29.391}, "sites": [["Y", "2a", 0, 0, 0], ["Y", "4e", 0, 0, 0.2048], ["Y", "4e", 0, 0, 0.4045], ["Pt", "2b", 0, 0, 0.5], ["Se", "4e", 0, 0, 0.1053], ["Se", "4e", 0, 0, 0.3036]], "relaxed_in": "r²SCAN", "starting_structure": "a calculated one from the Alexandria database"}, "values": {"filled_shells": {"Y 4d": {"electrons_per_atom": 2.1, "centre_eV": null, "lower_mark_eV": null, "upper_mark_eV": -0.3}, "Pt 5d": {"electrons_per_atom": 9.0, "centre_eV": -3.49, "lower_mark_eV": -4.2, "upper_mark_eV": -2.9}, "Se 4p": {"electrons_per_atom": 4.6, "centre_eV": -4.98, "lower_mark_eV": -6.2, "upper_mark_eV": -3.8}}, "states_at_the_fermi_level_per_eV_per_atom": 0.53, "mean_states_per_eV_per_atom_in_ranges_from_the_fermi_level": {"−1.5 to 0 eV": 0.33, "−0.3 to 0 eV": 0.5, "0 to 0.3 eV": 0.5, "0 to 1.5 eV": 0.57}, "shares_at_the_fermi_level_percent": {"Y 4d": 72, "Se 4p": 5, "Pt 5d": 3, "the rest": 20}, "states_at_the_fermi_level_per_eV_per_atom_of_its_element": {"Y 4d": 0.77, "Pt 5d": 0.14, "Se 4p": 0.067}}, "ground_state": {"method": "r²SCAN", "program": "our DFT code", "energy_above_hull_meV_per_atom": 56, "magnetic_order": "none"}, "notes_on_the_results": {"notes": ["Part of Y 4d lies far down, among the s bands, which pull its lower mark down to −9.4 eV, and can pull its centre too, which comes out at −3.39 eV, so neither is given as a value.", "Within 1.5 eV of the Fermi level the density of states, per eV and atom and averaged over about 0.1 eV, is highest (0.77) at the upper end of that range. Within 1.5 eV of the Fermi level it is lowest (0.026) at the lower end of that range."]}, "run_times": {"this_property": ["Our DFT code, r²SCAN single point with density of states (10 atoms, 9×9×9 k-mesh, 16×16×16 k-mesh for the density of states): 37 s on 16 vCPUs (AMD EPYC)."]}}